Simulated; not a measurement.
{"material": "amorphous La₀.₇Al₀.₃O₁.₅ on monolayer WS₂", "family": "amorphous insulators on monolayer channels", "design": {"channel": "WS2", "host": "La", "guest": "Al", "share": 0.3, "nitrogen": 0}, "what": "one periodic stack of amorphous La₀.₇Al₀.₃O₁.₅ and monolayer WS₂, with two interfaces", "formula": "Al13La31W12H8O70S24", "method": "A stack is periodic, with one perfect trigonal prismatic sheet of 12 formula units between the two faces of a film of the insulator. The film was melted and quenched alone by the learned potential PET-MAD, with every mass set to 25 u, and four hydrogens on each face, which extra anions balance (two H₂O in an oxide). Restraints kept it within 21 Å, the anions apart, and each hydrogen on an anion near its face. That potential, with D3's dispersion, laid the sheet on the film and set the stack's height. Then r²SCAN+rVV10 relaxed its atoms for up to about eight steps at Γ, and r²SCAN at one other k-point lined up the sheet and the film's middle by the potentials at their atoms. The insulator's edges are medians over 6 cells of the glass alone, which PET-MAD quenched and r²SCAN relaxed. They are from PBE0 with 1/ε∞ of exact exchange, in one snapshot of PET-MAD's zero-point and 300 K vibrations. The sheet is cut from the 2H crystal, as r²SCAN+rVV10 relaxes that. Its edges are the free sheet's in HSE06, each moved as spin–orbit coupling moves r²SCAN's. The code is our DFT code, but for the crystal, the spin–orbit shifts and the glass's ε∞, which are VASP's.", "check_against_measurements": {"summary": "This method failed its check, against 20 barriers for holes by photoemission on MoS₂ and WS₂ of one or more layers. A change of insulator was 1.31 eV off (root mean square), where 0.5 was allowed and predicting no change gives 1.28. The values were 1.0 eV off, and the worst, one each of TiO₂ and ZnO, 2.5 eV. Three changes of channel on silica were 0.95 eV off, against 0.57. Six conduction edges by internal photoemission were from 0.4 eV too low to 1.4 eV too high. These figures are from before hydrogen was tethered to the anions in the melt. The channel's gap, which the barrier for electrons subtracts, is unchecked, as are the density, the permittivity and the bonds.", "properties": {}}, "caveats": ["The barriers rest on the dipoles of the film's faces, which the potential and the assumed amount of hydrogen set, and the standard errors leave that out. The potential feels no long-range field, and nothing keeps a film unpolarised. So a stack's barriers are for the film's middle, between faces whose own can differ by 2 eV. An insulator that is grown on a sheet may meet it quite differently, and its screening of the sheet's gap isn't included.", "A stack has a gap if r²SCAN gives it over 0.3 eV at its one k-point. The others are averaged in, and the mean is unsound if they are the majority.", "By our own rule, a cell is partly crystallised if its cations' strongest Bragg peak is over half a perfect crystal's. Glassy ones have 0.15 to 0.4 of it, and some lie between.", "The hybrid's gaps of these glasses can miss those of real films by about 2 eV either way. Silica's is 9.9 eV against a measured 8.9 (Afanas'ev and Stesmans, 2000).", "The quick quench leaves defects in some films, such as molecules of water, or silicon with under four anions."], "this_stack": {"electron_barrier_ev": 3.365, "hole_barrier_ev": 0.052, "r2scan_gap_at_one_k_point_ev": 1.006}, "mean_of_all_stacks": {"electron_barrier_ev": 3.271, "hole_barrier_ev": 0.147, "percent_with_a_gap": 100.0}, "partly_crystallised": false, "strongest_bragg_peak_of_the_cations": 0.262, "closest_pair_across_without_hydrogen": {"atoms": "S–O", "angstrom": 2.69}, "hydrogens_on_no_anion": 0, "oxygens_with_two_or_more_hydrogens": 0, "quench_ps": 14.7, "structure_from_learned_potential": {"lattice_angstrom": [[10.97, 0.0, 0.0], [-5.485, 9.5, 0.0], [0.0, 0.0, 24.825]], "sites_fractional": [["W", 0.1676, 0.6557, 0.0545], ["S", 0.8344, 0.3226, 0.9902], ["S", 0.8336, 0.3195, 0.1157], ["W", 0.334, 0.9883, 0.0543], ["S", 0.0016, 0.6554, 0.991], ["S", 0.0007, 0.6551, 0.1172], ["W", 0.1693, 0.1557, 0.0538], ["S", 0.8347, 0.8203, 0.9908], ["S", 0.834, 0.8226, 0.1169], ["W", 0.3345, 0.4882, 0.054], ["S", 0.0016, 0.1537, 0.9909], ["S", 0.9998, 0.1544, 0.1145], ["W", 0.501, 0.8223, 0.0538], ["S", 0.1679, 0.4892, 0.9912], ["S", 0.1663, 0.4871, 0.1168], ["W", 0.5009, 0.3237, 0.0544], ["S", 0.1681, 0.9882, 0.9912], ["S", 0.1679, 0.9892, 0.1171], ["W", 0.6681, 0.6556, 0.0545], ["S", 0.3349, 0.3226, 0.9908], ["S", 0.3337, 0.3222, 0.1172], ["W", 0.8324, 0.9868, 0.0531], ["S", 0.502, 0.6551, 0.9914], ["S", 0.5003, 0.6557, 0.1167], ["W", 0.6681, 0.154, 0.0529], ["S", 0.3337, 0.8219, 0.9915], ["S", 0.3352, 0.8227, 0.1174], ["W", 0.8353, 0.4887, 0.0543], ["S", 0.501, 0.1575, 0.9915], ["S", 0.5035, 0.1569, 0.1156], ["W", 0.0014, 0.8219, 0.0543], ["S", 0.6692, 0.4891, 0.9923], ["S", 0.6686, 0.4894, 0.1174], ["W", 0.0005, 0.3216, 0.053], ["S", 0.6666, 0.9873, 0.9896], ["S", 0.6678, 0.9884, 0.1163], ["Al", 0.0265, 0.6842, 0.6183], ["Al", 0.9171, 0.2236, 0.3582], ["O", 0.0233, 0.3123, 0.4171], ["O", 0.6262, 0.5137, 0.4097], ["O", 0.6441, 0.3944, 0.5138], ["O", 0.6956, 0.5207, 0.6112], ["O", 0.7018, 0.1071, 0.8317], ["O", 0.7718, 0.9131, 0.5596], ["O", 0.1319, 0.7405, 0.2557], ["La", 0.4329, 0.4185, 0.7925], ["O", 0.4559, 0.3783, 0.7026], ["O", 0.0676, 0.126, 0.6018], ["O", 0.1495, 0.3916, 0.6793], ["La", 0.873, 0.9443, 0.6554], ["O", 0.9926, 0.03, 0.2252], ["La", 0.306, 0.6877, 0.2613], ["O", 0.1734, 0.8289, 0.4939], ["O", 0.9167, 0.2547, 0.7515], ["O", 0.6207, 0.1377, 0.5607], ["La", 0.1606, 0.1787, 0.4023], ["La", 0.8212, 0.6894, 0.8491], ["O", 0.4386, 0.8485, 0.5249], ["La", 0.0571, 0.9375, 0.5347], ["O", 0.6704, 0.422, 0.3096], ["O", 0.2158, 0.2257, 0.4983], ["O", 0.5214, 0.6224, 0.5374], ["O", 0.1985, 0.9866, 0.8095], ["O", 0.8597, 0.4897, 0.8584], ["O", 0.7679, 0.8657, 0.856], ["O", 0.8034, 0.0471, 0.3765], ["La", 0.7873, 0.556, 0.7041], ["O", 0.3079, 0.0593, 0.5824], ["O", 0.2049, 0.9613, 0.6962], ["O", 0.3383, 0.6508, 0.8792], ["Al", 0.1775, 0.4826, 0.3965], ["O", 0.3166, 0.4397, 0.3991], ["O", 0.7015, 0.9192, 0.7529], ["La", 0.4881, 0.5553, 0.6311], ["La", 0.0303, 0.2541, 0.2359], ["O", 0.999, 0.6823, 0.3985], ["O", 0.4187, 0.9168, 0.7758], ["O", 0.4115, 0.7126, 0.643], ["La", 0.8284, 0.7674, 0.4031], ["O", 0.298, 0.4532, 0.249], ["O", 0.6691, 0.6138, 0.7792], ["La", 0.9168, 0.0857, 0.8104], ["Al", 0.7809, 0.5482, 0.5466], ["O", 0.0543, 0.2203, 0.3226], ["La", 0.5192, 0.5092, 0.3235], ["La", 0.8247, 0.0826, 0.4762], ["O", 0.5029, 0.2118, 0.7995], ["O", 0.206, 0.6181, 0.4433], ["O", 0.4149, 0.1954, 0.4245], ["O", 0.1677, 0.5592, 0.3344], ["La", 0.6541, 0.2132, 0.2658], ["La", 0.6632, 0.2715, 0.8705], ["O", 0.1214, 0.3962, 0.561], ["La", 0.5519, 0.2665, 0.6088], ["O", 0.0096, 0.2912, 0.8755], ["La", 0.2852, 0.713, 0.7141], ["La", 0.5556, 0.8966, 0.3825], ["Al", 0.6858, 0.763, 0.5177], ["O", 0.981, 0.9877, 0.453], ["O", 0.5782, 0.4602, 0.8738], ["O", 0.5081, 0.8541, 0.2914], ["La", 0.5477, 0.8604, 0.841], ["La", 0.9496, 0.5814, 0.3107], ["O", 0.1434, 0.5355, 0.7771], ["La", 0.5763, 0.9317, 0.601], ["O", 0.0119, 0.0171, 0.7345], ["O", 0.917, 0.8064, 0.3102], ["La", 0.2335, 0.6444, 0.5373], ["La", 0.6579, 0.1194, 0.7308], ["Al", 0.0905, 0.9142, 0.753], ["O", 0.6082, 0.649, 0.2392], ["Al", 0.3729, 0.0311, 0.8101], ["La", 0.1341, 0.9544, 0.2608], ["O", 0.4289, 0.0097, 0.8776], ["O", 0.8074, 0.7006, 0.5104], ["O", 0.3983, 0.0871, 0.2362], ["O", 0.7848, 0.0994, 0.6524], ["O", 0.691, 0.7186, 0.6814], ["O", 1.0, 0.5744, 0.6736], ["O", 0.9684, 0.8057, 0.6174], ["O", 0.4678, 0.0216, 0.6611], ["La", 0.459, 0.4296, 0.4771], ["Al", 0.1644, 0.7541, 0.4288], ["O", 0.722, 0.3227, 0.6787], ["La", 0.6776, 0.3248, 0.4049], ["O", 0.6787, 0.8391, 0.4565], ["O", 0.5395, 0.119, 0.3454], ["O", 0.6403, 0.7388, 0.3476], ["Al", 0.3739, 0.0669, 0.3716], ["Al", 0.1837, 0.2758, 0.5616], ["O", 0.2382, 0.0725, 0.3389], ["O", 0.9203, 0.4198, 0.2337], ["Al", 0.2929, 0.9557, 0.6383], ["O", 0.9586, 0.7421, 0.769], ["O", 0.1923, 0.2957, 0.7744], ["La", 0.9411, 0.3423, 0.6324], ["O", 0.9492, 0.5631, 0.5639], ["O", 0.3218, 0.8998, 0.4009], ["O", 0.8403, 0.3244, 0.3418], ["O", 0.4535, 0.6578, 0.762], ["O", 0.6402, 0.105, 0.4474], ["Al", 0.632, 0.7372, 0.7445], ["La", 0.763, 0.8895, 0.2712], ["La", 0.0832, 0.5272, 0.862], ["La", 0.2231, 0.2092, 0.6831], ["O", 0.2117, 0.7793, 0.6155], ["Al", 0.0979, 0.3733, 0.7471], ["La", 0.4276, 0.0379, 0.4975], ["O", 0.3463, 0.3369, 0.5957], ["O", 0.7942, 0.1169, 0.2539], ["H", 0.6271, 0.6076, 0.2085], ["H", 0.359, 0.4648, 0.219], ["H", 0.3992, 0.0795, 0.1976], ["H", 0.9368, 0.4751, 0.2017], ["H", 0.0202, 0.2608, 0.9109], ["H", 0.3601, 0.6347, 0.9152], ["H", 0.5377, 0.457, 0.9086], ["H", 0.3602, 0.9765, 0.9059]]}, "structure_after_r2scan": {"lattice_angstrom": [[10.97, 0.0, 0.0], [-5.485, 9.5, 0.0], [0.0, 0.0, 24.825]], "sites_fractional": [["W", 0.1934, 0.629, 0.0558], ["S", 0.8588, 0.2947, 0.9914], ["S", 0.8604, 0.2939, 0.1186], ["W", 0.3599, 0.9617, 0.0573], ["S", 0.0268, 0.6284, 0.9924], ["S", 0.0265, 0.6283, 0.1187], ["W", 0.1934, 0.1284, 0.0564], ["S", 0.8597, 0.7937, 0.9923], ["S", 0.8595, 0.7954, 0.1197], ["W", 0.36, 0.461, 0.0556], ["S", 0.0273, 0.1259, 0.9922], ["S", 0.0255, 0.1286, 0.1179], ["W", 0.5271, 0.7949, 0.0562], ["S", 0.194, 0.4625, 0.9925], ["S", 0.1916, 0.4603, 0.1182], ["W", 0.5271, 0.2954, 0.0572], ["S", 0.1938, 0.9615, 0.9935], ["S", 0.1917, 0.9613, 0.1201], ["W", 0.6932, 0.6282, 0.0561], ["S", 0.3606, 0.2941, 0.993], ["S", 0.3596, 0.2953, 0.1201], ["W", 0.8597, 0.9607, 0.0555], ["S", 0.5266, 0.6284, 0.9924], ["S", 0.5256, 0.6271, 0.1189], ["W", 0.6948, 0.1275, 0.0558], ["S", 0.3608, 0.7971, 0.9935], ["S", 0.3602, 0.7939, 0.1201], ["W", 0.8604, 0.4612, 0.0558], ["S", 0.5267, 0.1285, 0.9943], ["S", 0.53, 0.1291, 0.1197], ["W", 0.026, 0.7948, 0.0561], ["S", 0.6934, 0.4608, 0.9934], ["S", 0.6952, 0.4626, 0.12], ["W", 0.0257, 0.2938, 0.0541], ["S", 0.693, 0.9606, 0.9921], ["S", 0.6945, 0.9611, 0.1197], ["Al", 0.016, 0.6892, 0.6133], ["Al", 0.9091, 0.2373, 0.3567], ["O", 0.014, 0.3236, 0.4155], ["O", 0.6223, 0.5199, 0.4047], ["O", 0.6333, 0.3991, 0.5102], ["O", 0.6853, 0.5279, 0.6077], ["O", 0.685, 0.1044, 0.8435], ["O", 0.7606, 0.9215, 0.5593], ["O", 0.1242, 0.7517, 0.252], ["La", 0.4266, 0.4258, 0.788], ["O", 0.4505, 0.3856, 0.6985], ["O", 0.0557, 0.1255, 0.593], ["O", 0.0847, 0.3381, 0.6731], ["La", 0.8728, 0.9607, 0.6546], ["O", 0.9837, 0.0354, 0.2204], ["La", 0.2961, 0.6951, 0.2652], ["O", 0.1726, 0.8483, 0.4926], ["O", 0.9146, 0.2744, 0.7751], ["O", 0.6576, 0.1742, 0.5695], ["La", 0.1534, 0.1899, 0.4015], ["La", 0.8113, 0.6841, 0.8471], ["O", 0.4413, 0.8741, 0.5266], ["La", 0.0427, 0.9399, 0.533], ["O", 0.6703, 0.4449, 0.2954], ["O", 0.2155, 0.2432, 0.4952], ["O", 0.5038, 0.6348, 0.5344], ["O", 0.1861, 0.9953, 0.8104], ["O", 0.8439, 0.4802, 0.8637], ["O", 0.7524, 0.8551, 0.8626], ["O", 0.7925, 0.0602, 0.3734], ["La", 0.7872, 0.5747, 0.6996], ["O", 0.31, 0.0793, 0.5856], ["O", 0.1922, 0.9676, 0.6958], ["O", 0.3033, 0.6383, 0.8765], ["Al", 0.1701, 0.4945, 0.3979], ["O", 0.308, 0.4502, 0.3976], ["O", 0.6883, 0.9258, 0.7616], ["La", 0.4841, 0.5683, 0.6284], ["La", 0.0282, 0.2685, 0.2339], ["O", 0.9939, 0.6948, 0.3977], ["O", 0.4077, 0.9235, 0.7779], ["O", 0.3867, 0.7094, 0.6366], ["La", 0.8204, 0.7793, 0.4022], ["O", 0.3016, 0.4717, 0.2459], ["O", 0.6634, 0.6226, 0.7757], ["La", 0.9023, 0.0766, 0.8169], ["Al", 0.768, 0.5548, 0.5427], ["O", 0.0414, 0.2273, 0.3197], ["La", 0.5161, 0.5224, 0.3211], ["La", 0.8188, 0.0952, 0.4773], ["O", 0.4924, 0.2144, 0.8012], ["O", 0.2035, 0.6321, 0.4444], ["O", 0.4085, 0.2062, 0.4249], ["O", 0.1585, 0.5707, 0.3363], ["La", 0.6435, 0.2258, 0.2655], ["La", 0.6368, 0.2674, 0.8752], ["O", 0.1022, 0.4001, 0.5559], ["La", 0.5458, 0.2768, 0.6125], ["O", 0.0342, 0.2735, 0.8821], ["La", 0.2788, 0.7287, 0.7119], ["La", 0.5467, 0.9091, 0.3832], ["Al", 0.671, 0.7746, 0.5161], ["O", 0.9721, 0.9981, 0.452], ["O", 0.5664, 0.4679, 0.8755], ["O", 0.5045, 0.8727, 0.2883], ["La", 0.5275, 0.8563, 0.842], ["La", 0.9384, 0.5909, 0.3098], ["O", 0.1351, 0.538, 0.7641], ["La", 0.5751, 0.9471, 0.6038], ["O", 0.9951, 0.0183, 0.7377], ["O", 0.9094, 0.8186, 0.3086], ["La", 0.242, 0.6594, 0.5395], ["La", 0.6523, 0.1322, 0.7357], ["Al", 0.0807, 0.9216, 0.7534], ["O", 0.6128, 0.6696, 0.2347], ["Al", 0.3585, 0.0348, 0.8115], ["La", 0.1242, 0.963, 0.2615], ["O", 0.4026, 0.0094, 0.8807], ["O", 0.7879, 0.7063, 0.5076], ["O", 0.3906, 0.0858, 0.2282], ["O", 0.7728, 0.1051, 0.6614], ["O", 0.6814, 0.7407, 0.6797], ["O", 0.9884, 0.5739, 0.6663], ["O", 0.9501, 0.8041, 0.6184], ["O", 0.4558, 0.0215, 0.6641], ["La", 0.4514, 0.4408, 0.4746], ["Al", 0.1595, 0.7663, 0.4289], ["O", 0.7116, 0.3338, 0.6833], ["La", 0.6754, 0.3351, 0.4085], ["O", 0.6698, 0.8544, 0.4553], ["O", 0.536, 0.1372, 0.3459], ["O", 0.6284, 0.7501, 0.3474], ["Al", 0.3689, 0.0809, 0.3717], ["Al", 0.1708, 0.2851, 0.5578], ["O", 0.2376, 0.0908, 0.337], ["O", 0.9557, 0.4507, 0.2293], ["Al", 0.2843, 0.9646, 0.6385], ["O", 0.9559, 0.7455, 0.7684], ["O", 0.1939, 0.3105, 0.7666], ["La", 0.9076, 0.3406, 0.6205], ["O", 0.9375, 0.5742, 0.5576], ["O", 0.3151, 0.9117, 0.3989], ["O", 0.8323, 0.338, 0.3392], ["O", 0.4451, 0.6657, 0.7606], ["O", 0.6336, 0.1198, 0.4498], ["Al", 0.6245, 0.7485, 0.7445], ["La", 0.7549, 0.9084, 0.2726], ["La", 0.0513, 0.4825, 0.8479], ["La", 0.2152, 0.2157, 0.678], ["O", 0.2002, 0.7929, 0.612], ["Al", 0.078, 0.3653, 0.7412], ["La", 0.4212, 0.0565, 0.4986], ["O", 0.3291, 0.3504, 0.5952], ["O", 0.7897, 0.1376, 0.2463], ["H", 0.6664, 0.6264, 0.2225], ["H", 0.3735, 0.4968, 0.2186], ["H", 0.3898, 0.0052, 0.2119], ["H", 0.996, 0.5343, 0.2072], ["H", 0.0922, 0.2657, 0.9094], ["H", 0.317, 0.6044, 0.9105], ["H", 0.527, 0.4881, 0.9066], ["H", 0.3222, 0.969, 0.9042]]}, "definitions": "The barrier for holes is the channel's valence edge less the insulator's, and that for electrons is the insulator's conduction edge less the channel's. By our own rule, the glass's valence edge passes over one filled level for every 20 anions, which in oxides usually puts it 0.2 to 0.7 eV under the highest, and with nitrogen can put it further. Its conduction edge passes over up to as many empty levels that are spread over fewer than ten atoms.", "run_times": ["r²SCAN and HSE06 on the channel in our DFT code, 2 runs (3 to 12 atoms): 22 to 28 s each on 16 vCPUs (AMD EPYC, Intel Xeon).", "melt, quench and vibrations of the glass with PET-MAD, 6 runs (100 atoms): 1,392 to 1,941 s each on 4 vCPUs (AMD EPYC).", "r²SCAN relaxation of the glass in our DFT code, 6 runs (100 atoms): 110 to 1,092 s each on 16 vCPUs (AMD EPYC, Intel Xeon).", "levels of the glass in our DFT code, once with HSE06 and twice with dielectric-dependent PBE0, 6 runs (100 atoms): 223 to 820 s each on 16 vCPUs (AMD EPYC, Intel Xeon).", "melt and quench of the film with PET-MAD, 16 runs (122 atoms): 1,803 to 2,709 s each on 4 vCPUs (AMD EPYC).", "relaxation of the sheet on the film with PET-MAD and D3, 16 runs (158 atoms): 371 to 807 s each on 4 vCPUs (AMD EPYC).", "r²SCAN+rVV10 relaxation of the stack in our DFT code, 16 runs (158 atoms): 86 to 162 s each on 16 vCPUs (AMD EPYC)."]}